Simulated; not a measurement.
{"formula": "RuSbO4", "space_group": "I4_1md", "property": "altermagnetism and spin splitting", "method": {"name": "r²SCAN", "program": "dft", "known_error": "Its classing of a given order agreed with a second analysis for all 137 antiferromagnets in our tests, and r²SCAN overstated the largest splitting by 40% in the one metal that we set against photoemission (Yang et al., arXiv:2405.12575)."}, "notes": ["A mean splitting is over a k-mesh with points where symmetry allows no splitting, which in our tests made it typically 5% too low, and can hide most of a small one.", "The remaining notes are on the crystal's structure and ground state.", "The magnetic orders were compared without spin–orbit coupling, which is strong on Ru, and can change which is lowest.", "r²SCAN can choose the wrong magnetic order, or give one to a crystal that really has none."], "caution": "The crystal's structure or ground state is in some doubt; see the notes after the results.", "values": {"is_altermagnet": true, "largest_spin_moment_within_a_sphere_μB": 0.56, "wave_type": "d", "mean_splitting_in_the_top_1_eV_of_filled_states_eV": 0.089, "mean_splitting_in_the_bottom_1_eV_of_empty_states_eV": 0.013, "largest_splitting_in_those_filled_states_eV": 0.457, "is_clearly_below_other_sorts_of_order": true, "best_other_order_less_best_altermagnet_meV_per_magnetic_atom": 1.8}, "structure": {"cell": {"a": 6.551, "c": 6.303}, "sites": [["Ru", "4a", 0, 0, 0], ["Sb", "4a", 0, 0, 0.4913], ["O", "8b", 0, 0.1923, 0.7377], ["O", "8b", 0, 0.1953, 0.248]], "relaxed_in": "r²SCAN", "starting_structure": "a calculated one from the Alexandria database"}, "ground_state": {"method": "r²SCAN", "program": "dft", "energy_above_hull_meV_per_atom": 0, "magnetic_order": "antiferromagnetic"}, "notes_on_the_results": {"notes": ["In the calculated order, spins are opposed in all of the Ru–Ru pairs at 3.63 Å. The real crystal's pattern can be another.", "It is an altermagnet, of d-wave type. No translation or inversion takes one spin's atoms to the other's, but a fourfold screw rotation does. So the two spins' bands are split, with a sign that changes across two surfaces through Γ. Of the orders that were searched, the best that isn't an altermagnet lies 1.8 meV per Ru higher. That compares the best order of each sort on the structure and k-points of the search's rougher runs, and so leaves out what each gains by relaxing. An order that alternates from cell to cell is no altermagnet. For each of the 3 distinct ways to double the cell, the one that is most like this order was also run, with no atom moved from this order's own relaxed structure. The lowest of those, which alternates across the (101) planes, lies 2 meV per Ru higher. The energy that is given for the best other order counts the lowest of the doubled cells too.", "The splittings leave out spin–orbit coupling, and are between each band and the same band of the other spin at its k-point. The largest splitting found in the top 1 eV of the filled states is 0.46 eV, between −0.50 and −0.04 eV from the valence top, at a point near k = (0.5, 0, 0.33). Bands are paired in order of energy, which understates a splitting where they cross. Here k is in the reciprocal axes of the conventional cell.", "The remaining notes are on the crystal's structure and ground state.", "Without a U, the gap in r²SCAN of a compound with moments on an open d shell can be several times too narrow."]}, "run_times": {"this_property": ["r²SCAN single point (12 atoms, 6×6×6 k-mesh, spin-polarised): 29 s on 4 vCPUs (AMD EPYC).", "r²SCAN single point, 3 runs (24 atoms, 108 k-points, spin-polarised): 17 to 23 s each on 16 vCPUs (AMD EPYC), summing to 58 s.", "Together these used 17 vCPU-minutes."]}}